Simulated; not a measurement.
{"formula": "Rb2TeI6", "space_group": "P4/mnc", "property": "lattice thermal conductivity", "of": {"temperature_K": 300}, "method": {"name": "harmonic phonons by finite displacements in r²SCAN+rVV10", "program": "Our DFT code for the forces and phonopy 4.13 for the interpolation, with our own scripts for the force constants and sums", "known_error": "In our tests of r²SCAN, 11 of 136 crystals with a measured structure had an imaginary mode, and in 7 crystals whose lowest mode was at 20i to 73i cm⁻¹, VASP's lay within 9 cm⁻¹ of it."}, "notes": ["The values leave out spin–orbit coupling.", "The remaining notes are on the crystal's structure and ground state.", "The gap of a halide in r²SCAN+rVV10 is typically 25 to 35% too narrow, by our tests.", "With spin–orbit coupling a gap in r²SCAN+rVV10 is usually too narrow, so it needn't be nearer the real one than the gap without."], "caution": "Some of these results are doubtful; see the notes after them.", "structure": {"cell": {"a": 7.939, "c": 12.162}, "sites": [["Rb", "4d", 0, 0.5, 0.25], ["Te", "2a", 0, 0, 0], ["I", "4e", 0, 0, 0.2432], ["I", "8h", 0.2051, 0.3095, 0]], "relaxed_in": "r²SCAN+rVV10", "starting_structure": "a calculated one from the Materials Project"}, "values": {"conductivity_W_per_m_K": null}, "ground_state": {"method": "r²SCAN+rVV10", "program": "our DFT code", "energy_above_hull_meV_per_atom": 0, "magnetic_order": "none"}, "notes_on_the_results": {"notes": ["No conductivity was calculated, since the Boltzmann equation needs every phonon to be real.", "There are imaginary modes at 1 of the 6 wavevectors that were calculated. The lowest calculated mode is 9i cm⁻¹ at Γ. It has 62% of its kinetic energy on I and 38% on Rb. Rb moves furthest. So the crystal would probably distort at 0 K, unless zero-point motion prevents it. Heat can make such a structure stable, which harmonic phonons can't show.", "The remaining notes are on the crystal's structure and ground state.", "The ground state's band edges weren't searched for again with spin–orbit coupling, so its gap with that may be too wide."]}, "run_times": {"this_property": ["Our DFT code, r²SCAN+rVV10 single point (18 atoms, 32 k-points): 26 s on 4 vCPUs (AMD EPYC).", "Our DFT code, r²SCAN+rVV10 single point, 39 runs: from 17 s (18 atoms, 32 k-points) to 77 s (36 atoms, 16 k-points) on 16 vCPUs, summing to 22 min.", "Our DFT code, r²SCAN DFPT permittivity and Born charges with their ground state (18 atoms, 36 k-points, further k-points of its own for the field's response): 58 s on 16 vCPUs (Intel Xeon).", "phonopy, phonon spectrum and thermal properties from given force constants (18 atoms): 3 s on 4 vCPUs (AMD EPYC).", "phonopy, phonon density of states from given force constants (18 atoms): 2 s on 4 vCPUs (AMD EPYC).", "Together these used 6.1 vCPU-hours."]}}